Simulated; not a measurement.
{"reaction": "MoCpEt(CO)3 + NH3 → MoCp(NH2)(CO)3 + C2H6", "what": "Exchange of Et in tricarbonyl(cyclopentadienyl)(ethyl)molybdenum with NH3, in the gas", "ligands": {"Cp": "cyclopentadienyl", "Et": "ethyl", "CO": "carbonyl", "NH2": "amido"}, "about": "Each species is calculated as one uncharged molecule in vacuum, in its lowest form found, whatever its form in a real solid, liquid or vapour. Molecules are chosen to fill series, and some have never been made.", "series": ["Exchange of X in MoCp(CO)3X with NH3, in the gas", "Exchange of Et in MoCpEt(CO)3 with a co-reactant, in the gas"], "method": {"program": "The DFT code, in Gaussian basis sets, with all electrons and scalar relativity (X2C).", "structures": "Shapes, conformers and spins were searched with the learned potential OrbMol-v2. The lowest few of each spin were then relaxed in PBE0-D3(BJ), which also gave the harmonic vibrations. That used x2c-TZVPPall on C and H, and the energies' basis on other atoms.", "energies": "Single points on those structures, each with a search for lower electronic states, in x2c-TZVPPall (quadruple zeta from K on) with added diffuse functions, and with no counterpoise correction. Open shells are unrestricted, and so is a singlet where that lowers it. Each species has the spin that is lowest in ωB97M-V, which is the main method. ωB97M(2) is a double hybrid. Its second-order term can fail badly for a partly filled d shell, above all in the first row.", "CCSD(T)": "On restricted Hartree–Fock orbitals, in x2c-TZVPPall, plus MP2's change on going to x2c-QZVPPall with added diffuse functions. Hf to Hg instead have cc-pwCVTZ-PP and cc-pwCVQZ-PP, with core potentials. The valence is correlated, with any shells just under it, and the rest is frozen. It isn't extrapolated to a complete basis.", "thermal_terms": "An ideal gas at 1 bar, of rigid rotors with PBE0-D3(BJ)'s unscaled harmonic vibrations. The entropy of modes under about 100 cm⁻¹ is damped by Grimme's formula. Only one conformer counts, so entropies and free energies of floppy molecules are rough. All the methods share these terms, and the spin–orbit shift.", "charges_and_bond_orders": "Intrinsic charges and spin populations come from the DFT code's own form of intrinsic atomic orbitals, and bond orders are Wiberg–Mayer indices in similar orbitals.", "spin_orbit_coupling": "Its shift is that of self-consistent two-component PBE0, in a triple-zeta basis with spin–orbit core potentials on heavy atoms. A light degenerate radical has its first-order lowering instead, and a free F, Cl or Br atom has its hydride's shift plus that lowering (an atom's from the DFT code's built-in PBE atom)."}, "check_against_measurements": "This reaction counts as unchecked, as the check had too few cases like it. On 30 measured exchange enthalpies (nearly all the mean, per ligand, of replacing all of a centre's halides, methyls or hydrides with HF or water), ωB97M-V is off by a mean of 5 kJ/mol (11%), and passes the marks that were set beforehand.", "check_of_the_search": "Of 139 random reactions that were searched again, with 2.5 times the effort and other random starts, 0 of 263 species and 2 of 32 saddles came out over 4 kJ/mol lower. The largest fall in a barrier was 41 kJ/mol (13%). The reaction enthalpies moved by a mean of 0.1 kJ/mol (0.04%). That leaves out 1 whose repeat hadn't ended.", "products_less_reactants": {"enthalpy_at_298_K_kJ_per_mol": {"ωB97M-V": -3.6, "PBE0-D3(BJ)": -2.7, "r²SCAN-D4": -9.9, "ωB97M(2)": -1.7, "CCSD(T)": 0.2}, "agreement": "The 5 values leave its sign open, as at least one is within 4 kJ/mol of zero. They span 10 kJ/mol.", "its_parts_kJ_per_mol": {"ωB97M-V electronic energy": -2.9, "spin–orbit shift": 0.0, "PBE0-D3(BJ) zero-point energy": 1.2, "heating to 298 K": -1.9}, "PBE0-D3(BJ)_entropy_at_298_K_J_per_mol_K": 9, "ωB97M-V_Gibbs_energy_at_1_bar_kJ_per_mol": {"298 K": -6, "500 K": -8, "700 K": -11}, "D3(BJ)_dispersion's_part_of_PBE0's_value_kJ_per_mol": 8.1}, "barrier": {"path": "One step, in the reactant's spin, in which one molecule of the co-reactant binds to the centre, and passes a hydrogen to the leaving ligand's donor atom. No other mechanism was searched, and one may be faster. Any complex of the two reactants isn't calculated here. Where a Lewis acid meets a base such as NH3 or H2O, the barrier from their complex can be higher by 100 kJ/mol or more.", "search": "It's the lowest found in 24 tries with the learned potential OrbMol-v2, refined in PBE0-D3(BJ). Only the potential's own saddle, which lies close by, was followed downhill to both sides.", "check_against_measurements": "This kind of step is unchecked, as the check had no such case. A check on 9 measured activation energies (of β-hydride elimination from alkyls of B, Al and Ga, and of the decay of SiH4, Si2H6 and GeH4) missed its marks, as only 5 gave a saddle in PBE0. With ωB97M-V added for such saddles, 9 of the same cases give one, and ωB97M-V is off by a mean of 10 kJ/mol (6.3%), and most on Si2H6, whose saddle lies under its products. Its changes between like molecules are 83% off, and too few are clear for a verdict.", "from_the_separate_reactants_to_the_saddle_without_tunnelling": {"enthalpy_at_298_K_kJ_per_mol": {"ωB97M-V": 230.8, "PBE0-D3(BJ)": 218.0, "r²SCAN-D4": 206.7, "ωB97M(2)": 235.9, "CCSD(T)": 233.6}, "agreement": "The 5 values agree on its sign. They span 29 kJ/mol, or 13% of ωB97M-V's.", "its_parts_kJ_per_mol": {"ωB97M-V electronic energy": 244.2, "spin–orbit shift": -0.1, "PBE0-D3(BJ) zero-point energy": -11.3, "heating to 298 K": -2.0}, "PBE0-D3(BJ)_entropy_at_298_K_J_per_mol_K": -134, "ωB97M-V_Gibbs_energy_at_1_bar_kJ_per_mol": {"298 K": 271, "500 K": 299, "700 K": 327}, "D3(BJ)_dispersion's_part_of_PBE0's_value_kJ_per_mol": -14.6}, "saddle_in_PBE0-D3(BJ)": {"imaginary_wavenumber_cm⁻¹": 1478, "breaking": [{"bond": "N–H", "length_Å": 1.354, "order": 0.38}, {"bond": "Mo–C", "length_Å": 2.362, "order": 0.34}], "forming": [{"bond": "C–H", "length_Å": 1.374, "order": 0.42}, {"bond": "Mo–N", "length_Å": 2.174, "order": 0.51}], "moving_hydrogen's_intrinsic_charge_e": 0.26, "centre's_intrinsic_charge_e": 0.64, "atoms_Å": "Mo 0.000 0.000 0.000; C -1.244 -1.516 2.330; C -2.430 -0.739 2.338; C -2.847 -0.604 1.035; C -1.936 -1.315 0.168; C -0.969 -1.935 1.020; H -0.652 -1.767 3.200; H -2.845 -0.235 3.198; H -3.688 -0.019 0.691; H -2.218 -1.696 -0.804; H -0.308 -2.745 0.748; C 2.735 0.761 2.002; C 2.162 -0.159 0.937; H 1.958 1.119 2.680; H 3.500 0.266 2.606; H 3.200 1.642 1.550; H 2.952 -0.650 0.363; H 1.597 -0.979 1.410; C 0.609 -1.246 -1.453; O 0.968 -1.929 -2.298; C -0.533 1.329 1.431; O -0.813 2.143 2.182; C -1.307 0.905 -1.239; O -2.007 1.468 -1.939; N 1.187 1.576 -0.913; H 1.784 0.762 -0.010; H 1.491 1.489 -1.869; H 1.021 2.542 -0.680"}}, "rates": {"method": "Transition-state theory for this one path, with no tunnelling or recrossing, for a free precursor molecule in 100 Pa of the co-reactant. It's capped where the step or its reverse would outrun the collisions of hard spheres 5 Å across. Where the two bind by over about 90 kJ/mol, most of the precursor can be held as their complex, and reacts more slowly than this. It's the forward rate alone, in the high-pressure limit, so a small molecule at a reactor's pressure can be far slower, and a surface far faster. The rates aren't checked against measurements, and an error of 10 kJ/mol changes one 8-fold at 300 °C. The methods share their entropies, whose error can be tenfold too, and isn't in the spread.", "200 °C": {"log10_of_the_rate_per_s": {"ωB97M-V": -22.6, "PBE0-D3(BJ)": -21.2, "r²SCAN-D4": -20.0, "ωB97M(2)": -23.2, "CCSD(T)": -22.9}, "spread_across_methods_in_powers_of_ten": 3.2, "in_ωB97M-V": {"set_by": "the saddle", "ΔH_kJ_per_mol": 233, "log10_of_the_prefactor_of_exp(−ΔH/RT)_per_s": 3.0}}, "300 °C": {"log10_of_the_rate_per_s": {"ωB97M-V": -18.1, "PBE0-D3(BJ)": -17.0, "r²SCAN-D4": -15.9, "ωB97M(2)": -18.6, "CCSD(T)": -18.4}, "spread_across_methods_in_powers_of_ten": 2.7, "in_ωB97M-V": {"set_by": "the saddle", "ΔH_kJ_per_mol": 234, "log10_of_the_prefactor_of_exp(−ΔH/RT)_per_s": 3.2}}, "400 °C": {"log10_of_the_rate_per_s": {"ωB97M-V": -15.0, "PBE0-D3(BJ)": -14.0, "r²SCAN-D4": -13.1, "ωB97M(2)": -15.4, "CCSD(T)": -15.2}, "spread_across_methods_in_powers_of_ten": 2.3, "in_ωB97M-V": {"set_by": "the saddle", "ΔH_kJ_per_mol": 235, "log10_of_the_prefactor_of_exp(−ΔH/RT)_per_s": 3.3}}}, "species": [{"species": "MoCpEt(CO)3", "name": "tricarbonyl(cyclopentadienyl)(ethyl)molybdenum", "formula": "C10H10MoO3", "spin": "singlet", "spins_tried": ["singlet", "triplet", "quintet"], "starts_relaxed": {"by the learned potential": 46, "by DFT, until clearly higher": 9}, "in_PBE0-D3(BJ)": {"bonds_to_the_centre": [{"ligand": "Cp", "count": 1, "binds": "by 5 of its 5 possible donor atoms", "distances_Å": {"Mo–C": [2.323, 2.323, 2.357, 2.357, 2.377]}, "sum_of_those_bonds'_orders": 1.19, "ligand's_intrinsic_charge_e": -0.24}, {"ligand": "Et", "count": 1, "distances_Å": {"Mo–C": 2.333}, "bond_order": 0.6, "relaxed_force_constant_N_per_m": 120, "ligand's_intrinsic_charge_e": -0.16}, {"ligand": "CO", "count": 3, "distances_Å": {"Mo–C": 1.968}, "bond_order": 0.99, "relaxed_force_constant_N_per_m": 283, "ligand's_intrinsic_charge_e": -0.06}], "angles_degrees": {"C–Mo–C": [72, 79, 106, 131], "C–Mo–Cp": [111, 119, 126]}, "centre's_charge_e": {"intrinsic": 0.58, "Bader": 1.38}, "dipole_moment_D": 3.92, "highest_filled_level_eV": -6.39, "orbital_gap_eV": 5.13, "zero_point_energy_kJ_per_mol": 462.6, "entropy_at_298_K_J_per_mol_K": 500, "strongest_harmonic_infrared_bands_[cm⁻¹,km/mol]": [[517, 72], [595, 75], [828, 74], [2040, 2048], [2115, 693]], "atoms_Å": "Mo 0.000 0.000 0.000; C -0.529 -1.710 1.564; C -1.496 -0.686 1.688; C -2.196 -0.601 0.458; C -1.653 -1.576 -0.424; C -0.619 -2.259 0.264; H 0.176 -2.006 2.325; H -1.678 -0.088 2.567; H -3.015 0.066 0.241; H -1.987 -1.779 -1.429; H -0.018 -3.064 -0.128; C 3.141 0.905 0.933; C 1.979 -0.016 1.236; H 2.870 1.958 1.022; H 3.961 0.724 1.637; H 3.541 0.753 -0.070; H 2.297 -1.057 1.163; H 1.625 0.148 2.255; C 1.478 -0.340 -1.253; O 2.323 -0.592 -1.984; C 0.274 1.817 0.703; O 0.395 2.864 1.151; C -0.537 1.098 -1.543; O -0.852 1.736 -2.441"}}, {"species": "NH3", "name": "ammonia", "formula": "H3N", "smiles": "N", "spin": "singlet"}, {"species": "MoCp(NH2)(CO)3", "name": "amidotricarbonyl(cyclopentadienyl)molybdenum", "formula": "C8H7MoNO3", "spin": "singlet", "spins_tried": ["singlet", "triplet", "quintet"], "starts_relaxed": {"by the learned potential": 46, "by DFT, until clearly higher": 4}, "in_PBE0-D3(BJ)": {"bonds_to_the_centre": [{"ligand": "Cp", "count": 1, "binds": "by 5 of its 5 possible donor atoms", "distances_Å": {"Mo–C": [2.317, 2.318, 2.383, 2.383, 2.431]}, "sum_of_those_bonds'_orders": 1.22, "ligand's_intrinsic_charge_e": -0.21}, {"ligand": "NH2", "count": 1, "distances_Å": {"Mo–N": 2.123}, "bond_order": 0.68, "relaxed_force_constant_N_per_m": 153, "ligand's_intrinsic_charge_e": -0.33}, {"ligand": "CO", "count": 3, "distances_Å": {"Mo–C": 1.982}, "bond_order": 0.97, "relaxed_force_constant_N_per_m": 255, "ligand's_intrinsic_charge_e": -0.04}], "angles_degrees": {"C–Mo–C": [77, 104], "C–Mo–Cp": [112, 128], "C–Mo–N": [78, 139], "Cp–Mo–N": [109]}, "centre's_charge_e": {"intrinsic": 0.68, "Bader": 1.53}, "dipole_moment_D": 2.8, "highest_filled_level_eV": -5.94, "orbital_gap_eV": 4.22, "zero_point_energy_kJ_per_mol": 358.3, "entropy_at_298_K_J_per_mol_K": 473, "strongest_harmonic_infrared_bands_[cm⁻¹,km/mol]": [[570, 45], [609, 60], [819, 81], [2050, 2014], [2124, 785]], "atoms_Å": "Mo 0.000 0.000 0.000; C -0.542 -2.313 0.184; C -0.155 -1.922 1.480; C -1.034 -0.921 1.939; C -2.006 -0.704 0.923; C -1.701 -1.566 -0.163; H -0.062 -3.063 -0.424; H 0.734 -2.252 1.991; H -0.994 -0.429 2.897; H -2.845 -0.029 0.982; H -2.268 -1.662 -1.075; N 2.009 -0.128 0.675; H 2.725 -0.333 -0.009; H 2.368 0.634 1.234; C 0.994 -0.062 -1.713; O 1.566 -0.135 -2.700; C 0.324 1.838 0.668; O 0.502 2.887 1.086; C -1.107 1.121 -1.204; O -1.709 1.792 -1.910"}}, {"species": "C2H6", "name": "ethane", "formula": "C2H6", "smiles": "CC", "spin": "singlet"}], "run_times": ["search over shapes, conformers and spins, with the learned potential OrbMol-v2, 4 runs (4 to 24 atoms): 11 to 355 s each on 4 vCPUs (AMD EPYC, Intel Xeon).", "PBE0-D3(BJ) relaxations and vibrations, in the DFT code (24 atoms): 1,159 s on 16 vCPUs (AMD EPYC).", "single points in four functionals, with PBE0's charges and bond orders, in the DFT code, 2 runs (24 to 28 atoms): 148 to 438 s each on 16 vCPUs (AMD EPYC).", "PBE0-D3(BJ) relaxations and vibrations, in the DFT code, 2 runs (4 to 8 atoms): 7 to 12 s each on 4 vCPUs (AMD EPYC).", "single points in four functionals, with PBE0's charges and bond orders, in the DFT code, 2 runs (4 to 8 atoms): 15 to 19 s each on 4 vCPUs (AMD EPYC).", "PBE0-D3(BJ) relaxations and vibrations, in the DFT code (20 atoms): 709 s on 8 vCPUs (AMD EPYC).", "single points in four functionals, with PBE0's charges and bond orders, in the DFT code (20 atoms): 216 s on 8 vCPUs (AMD EPYC).", "PBE0 single points without and with spin–orbit coupling, in the DFT code, 3 runs (20 to 28 atoms): 17 to 37 s each on 8 vCPUs (AMD EPYC).", "CCSD(T) in a triple-zeta basis, and MP2 in a quadruple-zeta one, in the DFT code, 2 runs (24 to 28 atoms): 54 to 108 s each on one H200.", "PBE0 single points without and with spin–orbit coupling, in the DFT code, 2 runs (4 to 8 atoms): 3 to 5 s each on 4 vCPUs (AMD EPYC).", "CCSD(T) in a triple-zeta basis, and MP2 in a quadruple-zeta one, in the DFT code, 2 runs (4 to 8 atoms): 3 to 8 s each on 4 vCPUs (AMD EPYC).", "CCSD(T) in a triple-zeta basis, and MP2 in a quadruple-zeta one, in the DFT code (20 atoms): 35 s on one H100.", "search for the saddle point, with the learned potential OrbMol-v2 (28 atoms): 436 s on 4 vCPUs (Intel Xeon).", "PBE0-D3(BJ) saddle search and vibrations, in the DFT code (28 atoms): 421 s on 16 vCPUs (AMD EPYC)."]}